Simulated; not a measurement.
{"property": "core-level binding energies and their shifts (XPS)", "surface": "bare monoclinic ZrO₂(-111)", "species": "Ta(NtBu)(NEt2)3 ((tert-butylimido)tris(diethylamido)tantalum), after a reaction on the surface. It is split into C12H29N3Ta (bonded to the surface's O and Zr) and C4H10N (bonded to the surface's Zr). Within the adsorbate 1 Ta–N bond opened.", "structure_from": "r²SCAN+rVV10 in our DFT code relaxed it, after a search with a learned potential. That search was for the whole adsorbate and met this product on the way, so other products may lie lower, and the barrier to it wasn't calculated. In that functional it lies at -2.96 eV from the clean slab and the free adsorbate.", "series": ["Core levels of the products of the adsorption of compounds of Ta on bare monoclinic ZrO₂(-111), changing the ligands", "Core levels of the products of the adsorption of Ta(NtBu)(NEt2)3 on bare oxides, changing the oxide", "Core levels of the products of the adsorption of Ta(NtBu)(NEt2)3 on monoclinic ZrO₂(-111), changing how the surface is ended"], "slab": "The slab was cut from the bulk crystal, with 3 trilayers, of which the lowest is held. Its back is bare and relaxed. Its pattern was then repeated in a wider cell. Here its cell has 96 O, 48 Zr, Ta, 16 C, 4 N and 39 H in all, on 1.77 nm², which makes 0.56 of the added species per nm².", "definition": "A binding energy is the energy that takes one electron out of that atom's core shell, with the other electrons relaxed and the nuclei held, as in the main line of an X-ray photoelectron spectrum (XPS). It counts from the clean face's vacuum level, with the substrate's own lines held where they are on the clean face, as spectra are aligned in practice. A measured spectrum counts from the sample's Fermi level, and so lies several eV lower, so it's the distances between the lines here, the substrate's included, that compare with one. A shift is this line less the other, so that a positive one is a higher binding energy. Its initial-state part is the change in the depth of the shell's Kohn–Sham level without a hole, and its final-state part is the rest, which is negative where the hole is better screened. Satellites, multiplets and vibrations are left out.", "method": "Plane-wave PAW DFT in VASP 6.6.1, in r²SCAN, HSE06 and PBEsol, all on that one structure, with a cutoff of 450 eV, real-space projectors, Gaussian smearing of 0.05 eV, the Γ point, and the Coulomb kernel cut off across the vacuum. The PAW files are O, Zr_sv, Ta_pv, C, N_GW and H. Each energy is the difference of two self-consistent total energies, with and without the hole (ΔSCF). The hole is spherical and has no spin, and the rest of the core is frozen. The runs have no spin. The electron leaves the slab. Our own classical correction turns the thin slab, with a hole in every cell, into a thick solid with one hole. It treats the hole as a charge in a layered dielectric (after Komsa and Pasquarello, Phys. Rev. Lett. 110, 095505, 2013), whose permittivity is the slab's own answer to a field in r²SCAN. With a hole the bands' fillings are held, with few or no empty bands, so VASP's warnings of too few bands and of their order are expected. The energy is minimised until a step gains under 3 meV, or for at most 16 steps (twice, if those still gain over 30), in PBEsol from the ground state's orbitals, and then in each other functional from the last one's. That aims at the state which grows out of the ground state, though where the hole pulls an empty level down, electrons can drift into it. Charges are Bader's, from critic2, and count the hole's own. They're only a rough guide to a shift, since a hole makes its atom's basin swell, and the border between two atoms of one element moves easily. So a species' gain of Bader electrons overstates what the hole draws from the slab, most of all where its atom is bonded to the surface. A bond here is a distance within about 0.4 Å of the sum of two covalent radii.", "scale": "The calculation gives only differences, so each functional is made to match one measured line of each element, which no shift depends on: Ta 4f7/2 at 21.6 eV from the Fermi level in tantalum (as given by the X-Ray Data Booklet), with HSE06 made to match r²SCAN on TaCl5 gas instead; N 1s at 405.52 eV in NH3 gas (as given by Jana and Herbert, 2023); C 1s at 290.84 eV in CH4 gas (as given by Wang and Chong, 2025); Zr 3d5/2 at 178.8 eV from the Fermi level in zirconium (as given by the X-Ray Data Booklet), with HSE06 made to match r²SCAN on ZrCl4 gas instead; O 1s at 539.9 eV in H2O gas (as given by Ozaki et al., 2016). ", "known_errors": "Our lab check was on OH, water and small molecules on oxides, half of them on TiO₂. r²SCAN missed 14 measured shifts between two lines of one element in one sample by 0.30 eV on average, or 11% of their mean size (HSE06 by 0.31 eV and PBEsol by 0.29 eV), and by 1.1 at most, and had the right sign in 14 of the 14 of 0.2 eV or more. It missed 4 distances between lines of unlike elements by 0.34 eV on average, or 0.16% (HSE06 by 0.26 eV and PBEsol by 0.53 eV), and by 0.5 at most. That met our own marks. It had no case like this one, with such a species on this sort of substrate, so these values' errors may be larger. A transition metal's own line in a compound is less sure: r²SCAN missed 6 measured shifts of Ti, Cr, Fe and Co between gases by 0.45 eV on average, or 18% (HSE06 by 0.30 eV). The scale of Ta and Zr is set in a metallic crystal, and carries over to other materials less well. On such scales r²SCAN's binding energies of gases were off from measurements by -0.1 to +0.1 eV for Sn, -1.2 to -0.3 eV for Ti, -1.1 to -0.3 eV for Cr, +0.3 to +0.4 eV for Fe and +0.2 to +0.9 eV for Co (at most 0.3%), and no other element was tested. A distance between such a line and another element's has that error too, and shifts between like compounds should be surer. On the molecules by which we chose the PAW files, r²SCAN's shifts differed on average from those of all-electron PySCF, whose whole core relaxes, by 0.19 eV for Ta (6%; 3 molecules; 0.07 eV in the final-state part alone), 0.04 eV for N (1%; 8 molecules; 0.02 eV in the final-state part alone), 0.05 eV for C (1%; 10 molecules; 0.03 eV in the final-state part alone), 0.05 eV for Zr (2%; 4 molecules; 0.05 eV in the final-state part alone) and 0.03 eV for O (2%; 8 molecules; 0.05 eV in the final-state part alone). In tests on a few insulators and semiconductors, a line moved by 0.03 eV on average and 0.16 at most with the holes twice as far apart, at the same coverage (21 holes, in PBEsol); by 0.03 eV on average and 0.10 at most with a thicker slab (9 holes, in PBEsol); by 0.01 eV on average and 0.08 at most with a finer k-mesh (15 holes, in PBEsol); by 0.03 eV on average and 0.13 at most with a cutoff of 600 eV and exact projectors (9 holes, in r²SCAN). Between our thin slabs of one compound, the distance of the substrate's own lines from each other varies by up to about 0.4 eV (0.7 in SrTiO₃). No shift of a surface species from a free molecule was checked against measurements, and such a one also has the error of the face's vacuum level. The lines are for this coverage, and include the field of the species in the other cells. In three PBEsol tests outside metals, a quarter of the coverage moved a line by 0.14 to 0.37 eV, or 14 to 27% of the species' change to the vacuum level. A line also depends on its structure: bonds 0.02 Å shorter moved one molecule's Hf 4f by 0.22 eV.", "not_calculated": "The lines of 1 further sort of atom in or beside the species.", "substrate": {"about": "Its own lines are of a hole on one atom near the clean slab's middle, which is only 4 Å under its outermost atoms, moved by their initial-state shifts to the mean of that element's atoms there.", "binding_energy_eV": {"Zr 3d5/2": {"r²SCAN": 186.73, "HSE06": 186.76, "PBEsol": 186.43}, "O 1s": {"r²SCAN": 535.15, "HSE06": 535.18, "PBEsol": 535.34}}, "standard_deviation_of_those_atoms'_levels_in_r²SCAN_eV": {"Zr": 0.09, "O": 0.29}, "electronic_permittivity_in_the_slab's_middle_in_r²SCAN": 4.9, "change_of_the_vacuum_level_from_the_clean_face's_in_r²SCAN_eV": -1.1}, "lines": [{"line": "Ta 4f7/2", "atom": "Ta1", "which_is": "Ta in C12H29N3Ta, bonded to 3 N, and to O of the surface", "atoms_like_it_with_itself": 1, "bond_lengths_ang": {"N": [1.85, 1.97, 1.99], "surface O": [1.86]}, "height_over_the_clean_face's_outermost_heavy_atom_ang": 1.9, "binding_energy_eV": {"r²SCAN": 30.01, "HSE06": 29.95, "PBEsol": 29.56}, "shifts": [{"from": "free Ta(NtBu)(NEt2)3's Ta bonded to 4 N", "eV": {"r²SCAN": 1.17, "HSE06": 1.23, "PBEsol": 1.11}, "initial-state_part_in_r²SCAN_eV": 2.06, "final-state_part_in_r²SCAN_eV": -0.89}], "in_r²SCAN": {"bader_charge_without_and_with_the_hole_e": [2.49, 2.25], "species'_gain_of_bader_electrons_with_the_hole": 0.33, "correction_for_the_hole's_images_already_included_eV": 2.15}}, {"line": "N 1s", "atom": "N2", "which_is": "N in C4H10N, bonded to 2 C, and to Zr of the surface", "atoms_like_it_with_itself": 1, "bond_lengths_ang": {"C": [1.46, 1.47], "surface Zr": [2.16]}, "height_over_the_clean_face's_outermost_heavy_atom_ang": 0.8, "binding_energy_eV": {"r²SCAN": 402.11, "HSE06": 402.13, "PBEsol": 402.31}, "shifts": [{"from": "free Ta(NtBu)(NEt2)3's N bonded to 2 C and Ta", "eV": {"r²SCAN": -0.71, "HSE06": -0.72, "PBEsol": -0.68}, "initial-state_part_in_r²SCAN_eV": 0.43, "final-state_part_in_r²SCAN_eV": -1.14}], "in_r²SCAN": {"bader_charge_without_and_with_the_hole_e": [-1.27, -1.2], "species'_gain_of_bader_electrons_with_the_hole": 0.29, "correction_for_the_hole's_images_already_included_eV": 2.02}}, {"line": "C 1s", "atom": "C3", "which_is": "C in C4H10N, bonded to 2 H, N and C", "atoms_like_it_with_itself": 2, "bond_lengths_ang": {"H": [1.1, 1.1], "N": [1.47], "C": [1.52]}, "height_over_the_clean_face's_outermost_heavy_atom_ang": 1.5, "binding_energy_eV": {"r²SCAN": 290.16, "HSE06": 290.18, "PBEsol": 290.18}, "shifts": [{"from": "free Ta(NtBu)(NEt2)3's C bonded to 2 H, N and C (the mean of 6 such atoms, at 290.82 eV in r²SCAN, which lie from 290.63 to 291.03)", "eV": {"r²SCAN": -0.66, "HSE06": -0.68, "PBEsol": -0.66}, "initial-state_part_in_r²SCAN_eV": 0.54, "final-state_part_in_r²SCAN_eV": -1.2}], "in_r²SCAN": {"bader_charge_without_and_with_the_hole_e": [0.44, -0.72], "species'_gain_of_bader_electrons_with_the_hole": 0.2, "range_of_the_like_atoms'_initial-state_shifts_from_this_one_eV": [0.0, 0.06], "correction_for_the_hole's_images_already_included_eV": 2.06}}, {"line": "N 1s", "atom": "N4", "which_is": "N in C12H29N3Ta, bonded to C and Ta, and to Zr of the surface", "atoms_like_it_with_itself": 1, "bond_lengths_ang": {"C": [1.46], "Ta": [1.85], "surface Zr": [2.54]}, "height_over_the_clean_face's_outermost_heavy_atom_ang": 1.7, "binding_energy_eV": {"r²SCAN": 402.15, "HSE06": 402.27, "PBEsol": 402.37}, "shifts": [{"from": "free Ta(NtBu)(NEt2)3's N bonded to C and Ta", "eV": {"r²SCAN": 0.59, "HSE06": 0.65, "PBEsol": 0.58}, "initial-state_part_in_r²SCAN_eV": 1.65, "final-state_part_in_r²SCAN_eV": -1.06}], "in_r²SCAN": {"bader_charge_without_and_with_the_hole_e": [-1.35, -1.2], "species'_gain_of_bader_electrons_with_the_hole": 0.24, "correction_for_the_hole's_images_already_included_eV": 2.13}}, {"line": "N 1s", "atom": "N5", "which_is": "N in C12H29N3Ta, bonded to 2 C and Ta", "atoms_like_it_with_itself": 2, "bond_lengths_ang": {"C": [1.46, 1.47], "Ta": [1.99]}, "height_over_the_clean_face's_outermost_heavy_atom_ang": 2.4, "binding_energy_eV": {"r²SCAN": 403.47, "HSE06": 403.54, "PBEsol": 403.6}, "shifts": [{"from": "free Ta(NtBu)(NEt2)3's N bonded to 2 C and Ta", "eV": {"r²SCAN": 0.66, "HSE06": 0.69, "PBEsol": 0.61}, "initial-state_part_in_r²SCAN_eV": 1.56, "final-state_part_in_r²SCAN_eV": -0.9}], "in_r²SCAN": {"bader_charge_without_and_with_the_hole_e": [-1.28, -1.18], "species'_gain_of_bader_electrons_with_the_hole": 0.18, "range_of_the_like_atoms'_initial-state_shifts_from_this_one_eV": [0.0, 0.08], "correction_for_the_hole's_images_already_included_eV": 2.16}}, {"line": "C 1s", "atom": "C6", "which_is": "C in C12H29N3Ta, bonded to N and 3 C", "atoms_like_it_with_itself": 1, "bond_lengths_ang": {"N": [1.46], "C": [1.53, 1.53, 1.53]}, "height_over_the_clean_face's_outermost_heavy_atom_ang": 2.4, "binding_energy_eV": {"r²SCAN": 291.15, "HSE06": 291.24, "PBEsol": 291.22}, "shifts": [{"from": "free Ta(NtBu)(NEt2)3's C bonded to N and 3 C", "eV": {"r²SCAN": 0.33, "HSE06": 0.36, "PBEsol": 0.29}, "initial-state_part_in_r²SCAN_eV": 1.3, "final-state_part_in_r²SCAN_eV": -0.97}], "in_r²SCAN": {"bader_charge_without_and_with_the_hole_e": [0.47, -0.66], "species'_gain_of_bader_electrons_with_the_hole": 0.17, "correction_for_the_hole's_images_already_included_eV": 2.18}}, {"line": "C 1s", "atom": "C7", "which_is": "C in C12H29N3Ta, bonded to 3 H and C", "atoms_like_it_with_itself": 1, "bond_lengths_ang": {"H": [1.09, 1.09, 1.09], "C": [1.53]}, "height_over_the_clean_face's_outermost_heavy_atom_ang": 2.7, "binding_energy_eV": {"r²SCAN": 289.57, "HSE06": 289.6, "PBEsol": 289.59}, "shifts": [{"from": "free Ta(NtBu)(NEt2)3's C bonded to 3 H and C (the mean of 3 such atoms, at 289.68 eV in r²SCAN)", "eV": {"r²SCAN": -0.11, "HSE06": -0.11, "PBEsol": -0.14}, "initial-state_part_in_r²SCAN_eV": 0.79, "final-state_part_in_r²SCAN_eV": -0.9}], "in_r²SCAN": {"bader_charge_without_and_with_the_hole_e": [-0.01, -1.08], "species'_gain_of_bader_electrons_with_the_hole": 0.15, "correction_for_the_hole's_images_already_included_eV": 2.19}}, {"line": "C 1s", "atom": "C8", "which_is": "C in C12H29N3Ta, bonded to 3 H and C", "atoms_like_it_with_itself": 6, "bond_lengths_ang": {"H": [1.09, 1.09, 1.09], "C": [1.52]}, "height_over_the_clean_face's_outermost_heavy_atom_ang": 3.0, "binding_energy_eV": {"r²SCAN": 290.39, "HSE06": 290.43, "PBEsol": 290.37}, "shifts": [{"from": "free Ta(NtBu)(NEt2)3's C bonded to 3 H and C (the mean of 6 such atoms, at 290.05 eV in r²SCAN, which lie from 289.90 to 290.23)", "eV": {"r²SCAN": 0.34, "HSE06": 0.37, "PBEsol": 0.31}, "initial-state_part_in_r²SCAN_eV": 1.22, "final-state_part_in_r²SCAN_eV": -0.88}], "in_r²SCAN": {"bader_charge_without_and_with_the_hole_e": [-0.01, -1.08], "species'_gain_of_bader_electrons_with_the_hole": 0.12, "range_of_the_like_atoms'_initial-state_shifts_from_this_one_eV": [-0.14, 0.17], "correction_for_the_hole's_images_already_included_eV": 2.25}}, {"line": "C 1s", "atom": "C9", "which_is": "C in C12H29N3Ta, bonded to 2 H, N and C", "atoms_like_it_with_itself": 4, "bond_lengths_ang": {"H": [1.1, 1.1], "N": [1.47], "C": [1.52]}, "height_over_the_clean_face's_outermost_heavy_atom_ang": 3.0, "binding_energy_eV": {"r²SCAN": 291.17, "HSE06": 291.23, "PBEsol": 291.15}, "shifts": [{"from": "free Ta(NtBu)(NEt2)3's C bonded to 2 H, N and C (the mean of 6 such atoms, at 290.82 eV in r²SCAN, which lie from 290.63 to 291.03)", "eV": {"r²SCAN": 0.35, "HSE06": 0.37, "PBEsol": 0.31}, "initial-state_part_in_r²SCAN_eV": 1.29, "final-state_part_in_r²SCAN_eV": -0.94}], "in_r²SCAN": {"bader_charge_without_and_with_the_hole_e": [0.37, -0.74], "species'_gain_of_bader_electrons_with_the_hole": 0.16, "range_of_the_like_atoms'_initial-state_shifts_from_this_one_eV": [-0.01, 0.17], "correction_for_the_hole's_images_already_included_eV": 2.24}}, {"line": "Zr 3d5/2", "atom": "Zr10", "which_is": "surface Zr bonded to 6 O, and to N of the species", "atoms_like_it_with_itself": 1, "bond_lengths_ang": {"O": [2.11, 2.15, 2.17, 2.21, 2.22, 2.41], "species N": [2.16]}, "height_over_the_clean_face's_outermost_heavy_atom_ang": -1.2, "binding_energy_eV": {"r²SCAN": 186.22, "HSE06": 186.23, "PBEsol": 185.91}, "shifts": [{"from": "the substrate's own line", "eV": {"r²SCAN": -0.51, "HSE06": -0.53, "PBEsol": -0.52}, "initial-state_part_in_r²SCAN_eV": -0.4, "final-state_part_in_r²SCAN_eV": -0.11}], "in_r²SCAN": {"bader_charge_without_and_with_the_hole_e": [2.6, 2.6], "correction_for_the_hole's_images_already_included_eV": 1.92}}, {"line": "Zr 3d5/2", "atom": "Zr11", "which_is": "surface Zr bonded to 6 O, and to N of the species", "atoms_like_it_with_itself": 1, "bond_lengths_ang": {"O": [2.09, 2.09, 2.15, 2.17, 2.28, 2.31], "species N": [2.54]}, "height_over_the_clean_face's_outermost_heavy_atom_ang": -0.8, "binding_energy_eV": {"r²SCAN": 186.87, "HSE06": 186.95, "PBEsol": 186.54}, "shifts": [{"from": "the substrate's own line", "eV": {"r²SCAN": 0.14, "HSE06": 0.18, "PBEsol": 0.12}, "initial-state_part_in_r²SCAN_eV": 0.28, "final-state_part_in_r²SCAN_eV": -0.14}], "in_r²SCAN": {"bader_charge_without_and_with_the_hole_e": [2.63, 2.63], "correction_for_the_hole's_images_already_included_eV": 1.93}}, {"line": "O 1s", "atom": "O12", "which_is": "surface O bonded to 2 Zr, and to Ta of the species", "atoms_like_it_with_itself": 1, "bond_lengths_ang": {"Zr": [2.17, 2.31], "species Ta": [1.86]}, "height_over_the_clean_face's_outermost_heavy_atom_ang": 0.1, "binding_energy_eV": {"r²SCAN": 536.0, "HSE06": 536.03, "PBEsol": 536.11}, "shifts": [{"from": "the substrate's own line", "eV": {"r²SCAN": 0.85, "HSE06": 0.85, "PBEsol": 0.77}, "initial-state_part_in_r²SCAN_eV": 0.73, "final-state_part_in_r²SCAN_eV": 0.12}], "in_r²SCAN": {"bader_charge_without_and_with_the_hole_e": [-1.24, -0.77], "correction_for_the_hole's_images_already_included_eV": 2.03}}], "agreement_of_the_functionals": {"shifts_whose_sign_they_agree_on": 12, "shifts_whose_sign_they_disagree_on": 0, "their_mean_span": "0.06 eV, or 11% of the shifts' mean size"}, "clean_face's_top_atoms'_binding_energies_in_r²SCAN_eV": ["O bonded to 2 Zr, 0.0 Å deep: 534.21", "Zr bonded to 6 O, 1.4 Å deep: 186.75", "O bonded to 3 Zr, 0.4 Å deep: 534.88", "Zr bonded to 7 O, 1.4 Å deep: 186.50", "O bonded to 4 Zr, 2.1 Å deep: 535.05", "O bonded to 3 Zr, 0.9 Å deep: 534.73", "O bonded to 3 Zr, 2.5 Å deep: 534.99"], "structure": {"about": "In Å, with z along the outward normal. The atoms with lines are numbered, and the rest of the species and the slab's nearest atoms follow.", "cell_ang": [[14.652, 0.0, 0.0], [-6.001, 12.108, 0.0], [0.0, 0.0, 26.0]], "atoms": ["Ta1 0.00 0.00 0.00", "N2 3.94 2.52 -1.03", "C3 3.13 3.56 -0.40", "N4 -0.97 1.56 -0.21", "N5 -1.28 -1.45 0.48", "C6 -1.84 2.48 0.53", "C7 -1.14 3.81 0.79", "C8 3.14 -1.87 1.15", "C9 2.75 -0.39 1.13", "Zr10 3.52 1.86 -3.05", "Zr11 -0.50 1.68 -2.70", "O12 0.64 -0.09 -1.75", "C -2.20 1.84 1.87", "C -3.14 2.71 -0.25", "H -2.71 0.88 1.72", "H -2.86 2.49 2.45", "H -1.30 1.66 2.47", "H -3.82 3.37 0.30", "H -3.65 1.76 -0.44", "H -2.92 3.23 -1.19", "H -0.84 4.28 -0.15", "H -0.25 3.65 1.40", "H -1.81 4.49 1.32", "C -3.69 -1.88 1.11", "C -2.66 -1.55 0.03", "C -0.76 -2.70 1.06", "C -0.50 -3.80 0.03", "H -3.61 -1.19 1.95", "H -3.59 -2.90 1.48", "H -4.69 -1.78 0.68", "H -2.92 -0.60 -0.44", "H -2.74 -2.35 -0.73", "H -1.46 -3.06 1.82", "H 0.18 -2.47 1.58", "H -1.42 -4.10 -0.48", "H -0.08 -4.69 0.50", "H 0.23 -3.44 -0.70", "C 5.84 3.25 0.50", "C 5.02 2.12 -0.12", "C 2.57 3.21 0.97", "H 6.71 2.83 1.00", "H 5.27 3.81 1.24", "H 6.19 3.96 -0.26", "H 4.63 1.51 0.71", "H 5.68 1.41 -0.64", "H 3.66 4.52 -0.36", "H 2.24 3.73 -1.03", "H 3.35 3.00 1.70", "H 1.97 4.05 1.34", "H 1.92 2.33 0.91", "C 1.41 1.13 3.60", "C 1.01 -0.15 2.87", "N 1.33 -0.16 1.45", "H 1.15 1.06 4.65", "H 0.91 2.00 3.17", "H 2.49 1.31 3.53", "H -0.07 -0.31 2.98", "H 1.50 -1.01 3.35", "H 2.96 0.03 0.14", "H 3.37 0.17 1.83", "H 4.21 -1.98 0.96", "H 2.92 -2.33 2.11", "H 2.60 -2.41 0.37", "O -0.04 0.37 -4.27", "O 1.48 2.35 -2.83", "O 5.32 2.53 -4.00", "O -1.96 2.56 -4.00", "Zr 1.02 -1.36 -3.46", "O 5.01 0.37 -2.53", "O -0.49 3.82 -2.36", "O 3.34 4.04 -3.38", "O 2.81 -0.12 -3.78", "O 6.90 3.77 -2.40", "O -2.42 0.47 -2.51", "Zr 1.36 4.52 -3.12", "O 4.73 6.02 -1.90", "O 3.08 1.94 -5.42", "O -3.93 4.00 -3.27", "Zr -2.95 -1.56 -3.05", "O -2.76 -3.72 -2.78", "Zr 6.92 1.54 -2.79", "O -4.78 -2.30 -2.35", "O 2.52 -2.31 -2.32", "Zr -3.87 1.82 -3.33", "O -5.42 6.57 -2.46", "O -0.88 -2.08 -2.99", "Zr -2.03 4.81 -3.39"]}, "run_times": ["the ground state of a slab in VASP, in PBEsol and then r²SCAN and then HSE06, with its answer to a field (204 atoms): 10,902 s on 16 vCPUs (AMD EPYC).", "a core hole of a slab in VASP, in PBEsol and then r²SCAN and then HSE06, 12 runs (204 atoms): 4,872 to 7,988 s each on 16 vCPUs (AMD EPYC, Intel Xeon)."]}